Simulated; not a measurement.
{"formula": "Pb4Ga4GeS12", "space_group": "P-42_1c", "property": "relaxed structure and ground state", "method": {"name": "revPBE+D3", "program": "dft", "in_general": "The crystal is relaxed with density functional theory in a plane-wave PAW code, using revPBE+D3, with spin. That is revPBE, a GGA functional, with the D3(BJ) correction for dispersion forces. DFT starts from a learned potential's guess (PET-MAD or PET-OMat) where that lies near the starting structure, and from the starting structure too where the guess goes far. A few collinear magnetic orders are tried wherever a moment survives, and the relaxation keeps the starting symmetry unless such an order lowers it. All this is at 0 K, for perfectly ordered crystals, without zero-point energy, spin–orbit coupling or a Hubbard U.", "caveats": ["Spin–orbit coupling, which is left out, may narrow this gap. In our tests on 186 insulators with lead, pooled over methods from PBE and r²SCAN to hybrids and G₀W₀, it took 0.3 eV off the gap in the median, and up to 1.4."]}, "structure": {"cell": {"a": 12.597, "c": 5.993}, "sites": [["Pb", "8e", 0.0114, 0.3157, 0.4276], ["Ga", "8e", 0.1485, 0.7664, 0.9503], ["Ge", "2a", 0, 0, 0], ["S", "8e", 0.0159, 0.6423, 0.9494], ["S", "8e", 0.0907, 0.0951, 0.2494], ["S", "8e", 0.19, 0.8003, 0.3133]], "relaxed_in": "revPBE+D3", "starting_structure": "a measured one from the Crystallography Open Database", "before_relaxation": {"space_group": "P-42_1c", "cell": {"a": 12.673, "c": 6.128}, "sites": [["Pb", "8e", 0.0106, 0.3139, 0.4118], ["Ga", "8e", 0.1482, 0.7645, 0.9509], ["Ge", "2a", 0, 0, 0], ["S", "8e", 0.0176, 0.6401, 0.9641], ["S", "8e", 0.0933, 0.0957, 0.2388], ["S", "8e", 0.1912, 0.797, 0.3044]]}}, "values": {"volume_Å3_per_atom": 22.64, "density_g_per_cm3": 5.47, "formation_energy_eV_per_atom": -0.665, "band_gap_eV": 2.19, "least_direct_gap_eV": 2.27, "magnetic_order": "none"}, "measured": ["Measured at an unlisted temperature: a = 12.673 Å and c = 6.128 Å (Chen et al., Inorganic Chemistry, 2013; COD 4335589). The relaxed volume is 3.4% smaller. In the measured cell, the relaxed fractional coordinates put every atom within 0.10 Å of its measured place."], "notes_on_the_results": {"notes": ["Relaxed Pb₄Ga₄GeS₁₂: space group P-42_1c, 42 atoms in the primitive cell, 22.64 Å³ per atom, 5.47 g/cm³", "Neighbours: Pb has 7 S at 2.88 to 3.25 Å [1 more S at 3.69 Å]. Ga has 4 S (1 at 2.26, 1 at 2.28 and 2 at 2.29 Å) [GaS₄ tetrahedron, angles 103 to 115°]. Ge has 4 S at 2.23 Å [GeS₄ tetrahedron, angles 96 to 117°]. S1 has 1 Ga at 2.29 Å and 4 Pb at 2.88 to 3.19 Å. S2 has 1 Ge at 2.23 Å, 1 Ga at 2.26 Å (Ge–S–Ga 102°) and 1 Pb at 3.14 Å. S3 has 2 Ga at 2.28 and 2.29 Å (106° apart) and 2 Pb at 3.01 and 3.25 Å. The shortest Ga–Ge distance is 3.50 Å, Pb–Ga 3.53 Å and Ga–Ga 3.66 Å.", "Formation energy: −0.665 eV per atom, from fcc Pb (space group Fm-3m), α-Ga (space group Cmce), Ge (space group Fd-3m) and orthorhombic S₈ (space group Fddd).", "Magnetism: no moments survive from a start with parallel spins.", "Band gap (revPBE+D3): 2.19 eV, indirect, from M to A. The least direct gap is 2.27 eV, at A. Spin–orbit coupling, which is left out, may narrow this gap. In our tests on 186 insulators with lead, pooled over methods from PBE and r²SCAN to hybrids and G₀W₀, it took 0.3 eV off the gap in the median, and up to 1.4."]}, "run_times": {"this_calculation": ["The learned potential PET-MAD, first guess at the structure, which DFT may not use (42 atoms): 26 s on 4 vCPUs (AMD EPYC).", "revPBE+D3 single point (42 atoms, 12 k-points, spin-polarised): 60 s on 4 vCPUs (AMD EPYC).", "revPBE+D3 single point (42 atoms, 63 k-points): 20 s on 16 vCPUs (AMD EPYC).", "revPBE+D3 relaxation (42 atoms, 12 k-points, 7 steps): 54 s on 16 vCPUs (AMD EPYC).", "revPBE+D3 single point with band energies, 2 runs (42 atoms, 12 k-points): 27 s (bands at 25 k-points) and 31 s (bands at 35 k-points) on 16 vCPUs (AMD EPYC).", "s-dftd3, D3 dispersion energies at several volumes (42 atoms): 1 s on 4 vCPUs (AMD EPYC).", "Together these used 41 vCPU-minutes."]}}